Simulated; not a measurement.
{"formula": "Sr2MgCrN4", "space_group": "Pmmn", "property": "spin–orbit splittings at the band edges", "method": {"name": "r²SCAN with spin–orbit coupling", "program": "dft", "known_error": "In our tests on 11 semiconductors with no atom heavier than tellurium, r²SCAN's split-off energies were typically 5% under the measured ones (in Carrier and Wei, arXiv:cond-mat/0403409), while its gaps are usually too narrow, and its spin splittings have had only one test against measurement (Sakano et al., arXiv:1205.3005)."}, "notes": ["The bands, and so the gap, were made self-consistent with spin–orbit coupling, with no atom moved.", "The crystal has an inversion, which with time reversal keeps every level twofold, so no band's spins are split.", "Coordinates of k are in the reciprocal axes of the conventional cell.", "The remaining notes are on the crystal's structure and ground state.", "The gap in r²SCAN is typically 20 to 30% too narrow, by our tests."], "structure": {"origin_choice": 2, "cell": {"a": 5.724, "b": 6.939, "c": 6.045}, "sites": [["Sr", "4e", 0.25, 0.0023, 0.2391], ["Mg", "2a", 0.25, 0.25, 0.7896], ["Cr", "2b", 0.25, 0.75, 0.8058], ["N", "4e", 0.25, 0.5346, 0.6554], ["N", "4f", 0.5119, 0.25, 0.0185]], "relaxed_in": "r²SCAN", "starting_structure": "a calculated one from the Alexandria database"}, "values": {"r²SCAN_gap_without_the_coupling_eV": 1.19, "r²SCAN_gap_with_the_coupling_eV": 1.19, "valence_top_at": "zone-boundary point k = (0, 0, 0.5)", "conduction_bottom_at": "near k = (0, 0, 0.29)", "valence_spin_splitting_meV": 0, "valence_spin_splitting_coefficient_α_eV_Å": 0, "conduction_spin_splitting_meV": 0, "conduction_spin_splitting_coefficient_α_eV_Å": 0}, "ground_state": {"method": "r²SCAN", "program": "dft", "energy_above_hull_meV_per_atom": 49, "magnetic_order": "none"}, "notes_on_the_results": {"notes": ["Without the coupling, neither edge is a threefold level that lies clear of the other bands, so no split-off energy is given."]}, "run_times": {"this_property": ["r²SCAN+SOC single point with band energies (16 atoms, 36 k-points, with a search for the band edges over many further k-points): 15 s on 16 vCPUs (AMD EPYC)."]}}